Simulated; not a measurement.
{"formula": "BaBi3", "space_group": "Pm-3m", "property": "phonon spectrum", "method": {"name": "harmonic phonons by finite displacements in r²SCAN+rVV10", "program": "Our DFT code for the forces and phonopy 4.13 for the interpolation, with our own scripts for the force constants and sums", "known_error": "In our tests of r²SCAN, 11 of 136 crystals with a measured structure had an imaginary mode, and in 7 crystals whose lowest mode was at 20i to 73i cm⁻¹, VASP's lay within 9 cm⁻¹ of it."}, "notes": ["The force constants are from frozen waves at 6 distinct wavevectors, on a superlattice that is at least 17 Å across. The softest waves were calculated again with more k-points.", "The electrons are smeared by 0.15 eV, which weakens any anomaly that comes from the Fermi surface.", "The zone's boundary is listed only where a wave doubles the cell.", "In a metal an imaginary mode can depend on the functional: in our test on a compound without moments, one of about 70i cm⁻¹ in r²SCAN was a real 75 in PBEsol.", "The k-points can move a metal's low modes far: in our tests a denser mesh raised one by half in one metal, and made a large imaginary one real in another.", "The dispersion's lines are in the reciprocal axes of the conventional cell, and run from Γ up to the wave that doubles the primitive cell. A point with * is interpolated, which is least sure for the lowest branches, and can make a real mode imaginary.", "A negative frequency is an imaginary one.", "The vibrations are calculated without spin–orbit coupling, which can shift them with such heavy atoms.", "The remaining notes are on the crystal's structure and ground state.", "A real form can lie above another if it is made at high pressure or temperature. DFT can also misrank two forms, as r²SCAN puts rutile above anatase, and hcp Co above bcc."], "caution": "Some of these results are doubtful; see the notes after them.", "structure": {"cell": {"a": 5.108}, "sites": [["Ba", "1a", 0, 0, 0], ["Bi", "3c", 0, 0.5, 0.5]], "relaxed_in": "r²SCAN+rVV10", "starting_structure": "a calculated one from the Materials Project"}, "values": {"has_imaginary_modes": true, "most_imaginary_frequency_cm-1": -17, "most_imaginary_at": "M", "highest_frequency_cm-1": 112, "optical_frequencies_at_gamma_cm-1": [39, 39, 39, 66, 66, 66, 112, 112, 112], "frequencies_at_zone_boundary_cm-1": {"M": [-17, 28, 41, 41, 49, 60, 63, 64, 64, 84, 110, 110], "R": [7, 7, 14, 14, 14, 61, 66, 66, 66, 112, 112, 112], "X": [11, 11, 36, 44, 44, 63, 63, 70, 73, 88, 104, 104]}, "dispersion_cm-1": {"(ζ, 0, 0)": {"ζ = 0": [0, 0, 0, 39, 39, 39, 66, 66, 66, 112, 112, 112], "ζ = 1/8*": [13, 13, 21, 35, 35, 37, 66, 66, 66, 110, 111, 111], "ζ = 1/4*": [17, 17, 32, 32, 32, 44, 65, 65, 66, 104, 107, 107], "ζ = 3/8*": [12, 12, 34, 40, 40, 62, 63, 63, 69, 95, 104, 104], "ζ = 1/2": [11, 11, 36, 44, 44, 63, 63, 70, 73, 88, 104, 104]}, "(ζ, ζ, 0)": {"ζ = 0": [0, 0, 0, 39, 39, 39, 66, 66, 66, 112, 112, 112], "ζ = 1/8*": [13, 18, 29, 30, 31, 36, 64, 65, 66, 105, 109, 112], "ζ = 1/4": [-12, 13, 28, 29, 38, 50, 63, 65, 65, 95, 100, 111], "ζ = 3/8*": [-17, 21, 36, 36, 47, 54, 64, 65, 65, 91, 102, 110], "ζ = 1/2": [-17, 28, 41, 41, 49, 60, 63, 64, 64, 84, 110, 110]}, "(ζ, ζ, ζ)": {"ζ = 0": [0, 0, 0, 39, 39, 39, 66, 66, 66, 112, 112, 112], "ζ = 1/8*": [16, 16, 28, 28, 30, 40, 64, 64, 65, 100, 110, 110], "ζ = 1/4*": [7, 7, 17, 23, 23, 61, 62, 62, 66, 85, 109, 109], "ζ = 3/8*": [10, 10, 15, 15, 36, 47, 65, 65, 67, 102, 111, 111], "ζ = 1/2": [7, 7, 14, 14, 14, 61, 66, 66, 66, 112, 112, 112]}}, "density_of_states": {"bin_width_cm-1": 10, "percent_of_modes": [4, 11, 9, 11, 6, 6, 25, 0, 1, 7, 15, 3], "percent_imaginary": 3.1}, "mean_frequency_cm-1": null, "zero_point_energy_meV_per_atom": null, "vibrational_entropy_J_per_K_mol_atoms": null, "isochoric_heat_capacity_J_per_K_mol_atoms": null}, "ground_state": {"method": "r²SCAN+rVV10", "program": "our DFT code", "energy_above_hull_meV_per_atom": 47, "magnetic_order": "none"}, "notes_on_the_results": {"notes": ["There are imaginary modes at 2 of the 6 wavevectors that were calculated. The lowest calculated mode is 17i cm⁻¹ at M. It has 100% of its kinetic energy on Bi. Bi moves furthest. So the crystal, as calculated, would probably distort at 0 K, unless zero-point motion prevents it. Heat can make such a structure stable, which harmonic phonons can't show.", "The sums over the modes don't count as values, since they need every mode to be real. With every imaginary mode, which is 3.1% of all, taken as a real one of the same size, the sums over the zone give a mean frequency of 56 cm⁻¹, a zero-point energy of 10.5 meV per atom, and at 298 K an entropy of 63.7 and a heat capacity of 24.7 J/(K·mol of atoms). The lowest gap in the spectrum runs from 73 to 84 cm⁻¹.", "The remaining notes are on the crystal's structure and ground state.", "Another structure of this formula, one built by analogy with a form of BaSb₃, in space group C2/m, lies 27 meV per atom below the crystal."]}, "run_times": {"this_property": ["Our DFT code, r²SCAN+rVV10 single point, 2 runs (4 atoms): 12 s (1,024 k-points) and 20 s (3,456 k-points) on 4 vCPUs (Intel Xeon).", "Our DFT code, r²SCAN+rVV10 single point, 16 runs: from 12 s (4 atoms, 1,024 k-points) to 3.9 min (8 atoms, 1,728 k-points) on 16 vCPUs, summing to 24 min.", "phonopy, phonon spectrum and thermal properties from given force constants (4 atoms): 1 s on 4 vCPUs (AMD EPYC).", "phonopy, phonon density of states from given force constants (4 atoms): 2 s on 4 vCPUs (AMD EPYC).", "phonopy, phonon dispersion from given force constants (4 atoms): 2 s on 4 vCPUs (AMD EPYC).", "Together these used 6.3 vCPU-hours."]}}